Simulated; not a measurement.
{"formula": "Li15Pd4", "space_group": "I-43d", "property": "electron–phonon coupling and superconductivity", "method": {"name": "Harmonic phonons and their coupling to the electrons by linear response in r²SCAN, without spin–orbit coupling, and then the isotropic Eliashberg equations, with an assumed μ* of 0.13, the conventional value (arXiv:cond-mat/9604124), which we take at the phonons' root mean square energy", "program": "dft", "known_error": "In our tests on 39 superconductors it gave 0.3 to 5.5 times the measured transition temperature, and typically 1.3 times, on 20 its λ was typically 1.5 times the value inferred from experiment, and a few metals that hardly superconduct, or don't, got transitions of up to 12 K."}, "notes": ["The mesh of phonons stands for a supercell 18 Å wide. The electrons' smearing of 0.4 eV, with which the phonons were calculated, can hide a weak charge-density wave. For the sums over the Fermi surface, the phonons and their coupling were interpolated onto a much denser mesh.", "A transition temperature of zero means that none was found down to 0.1 K."], "caution": "Some of these results are doubtful; see the notes after them.", "structure": {"cell": {"a": 10.6}, "sites": [["Li", "12a", 0.375, 0, 0.25], ["Li", "48e", 0.0398, 0.38, 0.1545], ["Pd", "16c", 0.2049, 0.2049, 0.2049]], "relaxed_in": "r²SCAN", "starting_structure": "a calculated one from the Materials Project"}, "values": {"electron_phonon_coupling_lambda": 0.28, "lambda_by_the_element_that_moves": {"Li": 0.19, "Pd": 0.09}, "three_lowest_branches_share_of_lambda_percent": 10, "most_strongly_coupled_share_of_the_zone_that_gives_half_of_lambda_percent": 47, "superconducting_temperature_K": 0.0, "superconducting_temperature_at_other_mu_star_K": {"0.10": 0, "0.16": 0}, "superconducting_temperature_anisotropic_K": 0.0, "sommerfeld_coefficient_with_phonon_enhancement_mJ_per_K2_per_mol_of_formula_units": 17, "states_of_both_spins_at_fermi_level_per_eV_per_atom": 0.3, "plasma_energy_eV": 3.1, "root_mean_square_fermi_speed_1e6_m_per_s": 0.45, "coupling_weighted_logarithmic_mean_phonon_energy_meV": 18, "coupling_weighted_root_mean_square_phonon_energy_meV": 28, "lambda_times_mean_square_phonon_energy_meV2": 220, "phonon_energy_below_which_half_of_lambda_lies_meV": 22, "highest_phonon_energy_meV": 56}, "ground_state": {"method": "r²SCAN", "program": "dft", "energy_above_hull_meV_per_atom": 0, "magnetic_order": "none"}, "notes_on_the_results": {"notes": ["The density of states is averaged over much less than 0.1 eV, and a mean over that range differs from it.", "With an eighth of the points on the mesh for the Fermi surface, λ comes out 2% lower. The full mesh's density of states is within 3% of the converged one. The phonons' own mesh wasn't refined."]}, "run_times": {"this_property": ["r²SCAN single point (38 atoms, 3×3×3 k-mesh): 19 s on 4 vCPUs (Intel Xeon).", "r²SCAN single point (38 atoms, 6×6×6 k-mesh): 19 s on 16 vCPUs (Intel Xeon).", "r²SCAN relaxation (38 atoms, 4×4×4 k-mesh, 2 steps): 7 s on 16 vCPUs (AMD EPYC).", "r²SCAN DFPT electron–phonon coupling with its ground state, Boltzmann resistivity and Eliashberg equations (38 atoms, 4×4×4 k-mesh, 2×2×2 q-mesh, 10×10×10 fine k- and q-mesh): 46 min on 60 vCPUs (Intel Xeon).", "Together these used 46 vCPU-hours."]}}